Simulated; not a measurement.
{"formula": "Rb2NaBiCl6", "space_group": "P2_1/c", "property": "effective masses", "method": {"name": "r²SCAN+rVV10 without spin–orbit coupling or phonons, as the bare bands' conductivity masses, averaged over each edge's carriers at 300 K", "program": "The DFT code and BoltzTraP2 26.3.1"}, "notes": ["A carrier's mass is the harmonic mean over directions.", "The distance to the next band is the least at one k-point, among the states within 0.1 eV of the edge.", "Spin–orbit coupling on its heavy atoms can change the masses markedly.", "Coordinates of k are in the reciprocal axes of the conventional cell.", "The remaining notes are on the crystal's structure and ground state.", "Without spin–orbit coupling, the gap in r²SCAN+rVV10 of a compound of Pb, Bi or Po can be far wider than the real one, as it is in PbTe and Bi₂Te₃.", "With spin–orbit coupling a gap in r²SCAN+rVV10 is usually too narrow, so it needn't be nearer the real one than the gap without."], "caution": "Some of these results are doubtful; see the notes after them.", "structure": {"cell": {"a": 7.317, "b": 7.653, "c": 12.843, "beta": 124.32}, "sites": [["Rb", "4e", 0.2293, 0.0663, 0.7498], ["Na", "2a", 0, 0, 0], ["Bi", "2d", 0.5, 0, 0.5], ["Cl", "4e", 0.1574, 0.197, 0.4594], ["Cl", "4e", 0.2671, 0.7032, 0.4612], ["Cl", "4e", 0.3296, 0.0121, 0.2509]], "relaxed_in": "r²SCAN+rVV10", "starting_structure": "a calculated one from the Alexandria database"}, "values": {"electron_mass_mₑ": 0.99, "electron_masses_by_direction_mₑ": {"along b": 0.7, "at 25° from the normal to the bc plane": 0.93, "at 6° from [10−1]": 1.9}, "electron_density_of_states_mass_mₑ": 1.1, "effective_density_of_conduction_states_at_300_K_per_cm3": 2.7e+19, "conduction_bottom_at": "zone-boundary point k = (0.5, 0, 0)", "distance_to_the_next_conduction_band_eV": 0.03, "hole_mass_mₑ": 6.5, "hole_masses_by_direction_mₑ": {"normal to the ab plane": 4.2, "along b": 7.4, "along a": 11}, "hole_density_of_states_mass_mₑ": 9.0, "effective_density_of_valence_states_at_300_K_per_cm3": 6.8e+20, "valence_top_at": "Γ", "distance_to_the_next_valence_band_eV": 0.0}, "ground_state": {"method": "r²SCAN+rVV10", "program": "dft", "energy_above_hull_meV_per_atom": 8, "magnetic_order": "none"}, "notes_on_the_results": {"notes": ["With spin–orbit coupling the conduction bottom is at Γ, so the electrons' masses may differ from these.", "The remaining notes are on the crystal's structure and ground state.", "Learned potentials relaxed some other structures of this formula and put them higher, and DFT didn't calculate them, so one may still be lower."], "on_the_method": {"known_error": "We have no test on bands as narrow as its holes', whose masses depend strongly on the functional, and whose real carriers often hop as small polarons."}}, "run_times": {"this_property": ["r²SCAN+rVV10 single point with band energies, 5 runs (20 atoms, 24 k-points): from 14 s (bands at 33 k-points) to 1.9 min (bands at 320 k-points) on 16 vCPUs (Intel Xeon), summing to 4.5 min.", "r²SCAN+rVV10 single point with band energies (20 atoms, 24 k-points, bands at 1 k-point): 24 s on 4 vCPUs (Intel Xeon).", "BoltzTraP2, band interpolation and Boltzmann transport (20 atoms, 6 bands, 481 irreducible k-points): 3 s on 4 vCPUs (Intel Xeon).", "Together these used 73 vCPU-minutes."]}}